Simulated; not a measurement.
{"formula": "Li2Sr3Mg2Bi4", "space_group": "P-3m1", "property": "relaxed structure and formation energy", "method": {"name": "r²SCAN+rVV10", "program": "dft"}, "notes": ["A learned potential took the relaxation's first steps, and DFT finished it. No distortion of lower symmetry was looked for, except any that an order of spins or orbitals brings, so the crystal may be unstable against one.", "The values with spin–orbit coupling rest on a further run, with no atom moved. All the others leave it out. In our tests on four compounds of Pb, formation energies lay 0.12 eV per atom below measured enthalpies on average without the coupling, and 0.03 below with it.", "The hull is built from a list of measured and predicted phases of these elements, in the same method. Most of those were relaxed by a learned potential and then loosely by DFT, which in a few left the potential's cell as it was.", "Without spin–orbit coupling, which lowers free atoms of Tl, Pb, Bi and Po, the cohesive energy is too high.", "A label such as Sr1 counts that element's sites, in the structure's order.", "The formation energy is relative to bcc Li, fcc Sr (ferromagnetic in r²SCAN+rVV10, unlike the real metal; the moments lower that metal by about 8 meV per Sr atom), hcp Mg and rhombohedral Bi.", "Our list of phases has no other structure of this formula, so none was compared.", "Its two gaps alone don't show whether spin–orbit coupling has inverted the bands.", "Without spin–orbit coupling, the gap in r²SCAN+rVV10 of a compound of Pb, Bi or Po can be far wider than the real one, as it is in PbTe and Bi₂Te₃.", "With spin–orbit coupling a gap in r²SCAN+rVV10 is usually too narrow, unless the bands are inverted, so it needn't be nearer the real one than the gap without."], "values": {"formation_energy_eV_per_atom": -0.886, "energy_above_hull_meV_per_atom": 8, "cohesive_energy_eV_per_atom": 2.97, "band_gap_eV": 1.06, "gap_is_direct": false, "least_direct_gap_eV": 1.12, "density_g_per_cm3": 5.79, "volume_Å3_per_atom": 30.27, "magnetic_order": "none", "formation_energy_with_spin_orbit_eV_per_atom": -0.861, "band_gap_with_spin_orbit_eV": 0.48, "least_direct_gap_with_spin_orbit_eV": 0.58, "dimensions_of_bonding": 3, "is_polar": false, "nearest_neighbours_Å": {"Li–Bi": 2.79, "Mg–Bi": 2.95, "Sr–Bi": 3.42, "Li–Sr": 3.51}, "neighbours": {"Li": "3 Bi at 2.79 Å and 6 Sr (3 at 3.51 and 3 at 3.54 Å)", "Sr1": "6 Li at 3.51 Å and 6 Bi at 3.51 Å", "Sr2": "6 Bi (3 at 3.42 and 3 at 3.53 Å), 3 Li at 3.54 Å and 3 Mg at 4.05 Å", "Mg": "4 Bi (3 at 2.95 and 1 at 2.96 Å), 3 Mg at 3.44 Å and 3 Sr at 4.05 Å", "Bi1": "4 Mg (3 at 2.95 and 1 at 2.96 Å) and 3 Sr at 3.42 Å", "Bi2": "3 Li at 2.79 Å and 6 Sr (3 at 3.51 and 3 at 3.53 Å)"}, "lowest_mixture_of_other_formulas": [{"formula": "LiSrBi", "space_group": "Pnma", "share_of_atoms": 0.545, "formation_energy_eV_per_atom": -1.011, "structure_is_from": "the Materials Project"}, {"formula": "SrMg2Bi2", "space_group": "P-3m1", "share_of_atoms": 0.455, "formation_energy_eV_per_atom": -0.753, "structure_is_from": "the Materials Project"}], "energy_above_that_mixture_meV_per_atom": 8}, "structure": {"cell": {"a": 4.831, "c": 16.479}, "sites": [["Li", "2d", "1/3", "2/3", 0.1289], ["Sr", "1a", 0, 0, 0], ["Sr", "2c", 0, 0, 0.2611], ["Mg", "2d", "1/3", "2/3", 0.561], ["Bi", "2d", "1/3", "2/3", 0.3814], ["Bi", "2d", "1/3", "2/3", 0.8702]], "relaxed_in": "r²SCAN+rVV10", "before_relaxation": {"source": "a calculated one from the Alexandria database", "space_group": "P-3m1", "cell": {"a": 4.894, "c": 16.634}, "sites": [["Li", "2d", "1/3", "2/3", 0.1289], ["Sr", "1a", 0, 0, 0], ["Sr", "2c", 0, 0, 0.2607], ["Mg", "2d", "1/3", "2/3", 0.5613], ["Bi", "2d", "1/3", "2/3", 0.3807], ["Bi", "2d", "1/3", "2/3", 0.8705]]}}, "notes_on_the_results": {"notes": ["No moments survive from a start with parallel spins.", "The band gap is indirect, from Γ to M. The least direct gap lies at Γ."], "on_the_method": {"known_error": "On compounds with a large volume per atom in our tests, it missed measured formation enthalpies by 0.06 eV per atom and volumes by 1.7% on average. Its competing phases and elements may have used any of our builds. Put on one zero, their energies agreed within 0.13 meV per atom in nine of ten, but about one magnetic run in fifty ended in another state."}}, "run_times": {"relaxation_and_ground_state": ["The learned potential PET-MAD, first guess at the structure, which DFT may not use (11 atoms): 14 s on 4 vCPUs (Intel Xeon).", "r²SCAN+rVV10 single point, 3 runs (11 atoms): from 9 s (36 k-points) to 12 s (144 k-points) on 4 vCPUs (Intel Xeon), summing to 32 s.", "r²SCAN+rVV10 relaxation (11 atoms, 36 k-points, 5 steps): 13 s on 4 vCPUs (Intel Xeon).", "r²SCAN+rVV10 single point with band energies (11 atoms, 36 k-points, bands at 50 k-points): 7 s on 16 vCPUs (AMD EPYC).", "r²SCAN+rVV10 single point with band energies (11 atoms, 36 k-points, bands at 25 k-points): 18 s on 4 vCPUs (Intel Xeon).", "r²SCAN+rVV10+SOC single point with band energies, 2 runs (11 atoms, 36 k-points): 11 s (bands at 8 k-points) and 16 s (with a search for the band edges over many further k-points) on 16 vCPUs (Intel Xeon).", "Together these used 14 vCPU-minutes."]}}